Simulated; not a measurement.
{"formula": "La2Zn6In", "space_group": "P-3m1", "property": "optical response and colour of a metal", "method": {"name": "r²SCAN", "program": "dft", "known_error": "In our tests on 21 metals, its reflectance near 633 nm missed the measured one by 4 percentage points in the median, but by 19 to 28 in copper, TiN and AuAl₂, and in an earlier test by 38 in VN."}, "notes": ["The spectrum is that of independent particles, without local fields or spin–orbit coupling. The free electrons' damping isn't calculated, but taken as 0.1 eV. The transitions between bands are smeared by 0.1 eV, and their lifetimes, which would smooth peaks and dips, are left out.", "A reflectance is a flat surface's at normal incidence, and the colour is that of its mirror reflection in daylight. They and ε are means over polarisations. The film is free-standing and has that mean ε, and the sunlight is AM1.5G. The sphere is far smaller than the wavelength, and a value for a range is a mean over photon energy.", "r²SCAN misplaces the f levels of La, so the transitions from or to them are unreliable.", "The lowest plasmon is taken as the first energy at which ε₁ rises through zero with an ε₂ under 2, or under 5 if that zero is sharp. The strongest peak of energy loss can lie far higher. Over 8 eV ε₁ often grazes zero, so the plasmon can be many eV wide, and another zero could have counted. Its energy hasn't been tested against measurement."], "structure": {"cell": {"a": 5.971, "c": 5.945}, "sites": [["La", "2d", "1/3", "2/3", 0.1606], ["Zn", "6i", 0.183, 0.817, 0.647], ["In", "1a", 0, 0, 0]], "relaxed_in": "r²SCAN", "starting_structure": "a calculated one from the Alexandria database"}, "values": {"unscreened_plasma_energy_of_free_electrons_eV": 4.16, "least_unscreened_plasma_energy_over_polarisations_eV": 3.95, "polarisation_of_plasmon_and_onset": "along c", "lowest_plasmon_eV": 12.32, "interband_onset_eV": null, "reflectance_percent": {"450 nm": 61, "550 nm": 61, "633 nm": 63, "650 nm": 64}, "permittivity_at_633_nm": {"ε1": -8.3, "ε2": 21}, "interband_ε2": {"0.5 eV": 106, "0.75 eV": 57, "1 eV": 35, "1.25 eV": 36, "1.5 eV": 32, "2 eV": 21, "3 eV": 12, "5 eV": 6.0}, "plasmonic_quality_−ε1/ε2_at_633_nm": 0.39, "colour_CIELAB": {"L*": 83, "a*": 1, "b*": 1, "C*": 1}, "sunlight_absorbed_by_an_opaque_piece_percent": 34, "daylight_through_a_10_nm_film_percent": 22, "width_of_hyperbolic_range_eV": 0.0, "absorption_of_a_small_sphere_in_water_um2_per_um3": {"400 to 700 nm": 16, "700 to 1350 nm": 4.3}, "mean_interband_ε2_from_800_to_2500_nm": 48}, "ground_state": {"method": "r²SCAN", "program": "dft", "energy_above_hull_meV_per_atom": 63, "magnetic_order": "none"}, "notes_on_the_results": {"notes": ["The free electrons' plasma energy is 4.16 eV (3.9 across c and 4.6 along c). The plasmon is given for light polarised along c, where the crystal conducts best. That polarisation's ε₁ first rises through zero at 1.19 eV, but with an ε₂ of 33 that is too damped to count as a plasmon. The lowest zero that is sharp, or has little loss, is the plasmon at 12.32 eV.", "For light polarised along c, the ε₂ of the transitions between bands is already over 1 at 0.3 eV, the lowest energy that is looked at, so no onset is given. A clear window, in which it stays under 1 just above the plasmon, is looked for only where the plasmon lies under 5 eV.", "At 633 nm, depending on the polarisation, it reflects 64% across c and 61% along c, a contrast of 4 points by the unrounded values.", "The absorption of a small sphere of it in water has no strong, clear peak between 0.5 and 5 eV, but rises to 83 μm² per μm³ by 5 eV. The sphere's plasmon needs ε₁ near −3.5 and a small ε₂."]}, "run_times": {"this_property": ["r²SCAN single point with independent-particle optics (9 atoms, 486 k-points, 133 bands, k·p interpolation between the k-points): 1.8 min on 4 vCPUs (AMD EPYC)."]}}